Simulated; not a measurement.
{"formula": "Na3PaI2Cl6", "space_group": "C2/m", "property": "refractive index and optical absorption", "method": {"name": "r²SCAN+rVV10 by independent particles, moved to HSE06's gap, without excitons, local fields, phonons or spin–orbit coupling", "program": "dft", "known_error": "In our tests on 54 crystals with direct gaps over 1.2 eV, it missed the refractive index measured below the gap by 3% on average, while Abbe numbers were about a quarter too high, and absorption near the edge was often only half the measured."}, "notes": ["If p, d or f levels of Pa and I form a band edge, spin–orbit coupling mixes them, which can brighten a weak or forbidden transition, though not one that parity forbids, and can shrink the spread between polarisations. r²SCAN+rVV10 misplaces the f levels of Pa, so the transitions from or to them are unreliable.", "The onsets share the error of HSE06's gap. In our three tests on gaps that end in an empty f level, HSE06 without spin–orbit coupling lay 0 to 1.1 eV above the measured optical gap.", "The remaining notes are on the crystal's structure and ground state.", "Few compounds of Pa have been made, so a missing competing phase is likelier than usual.", "Where empty 5f levels set the gap, that in r²SCAN+rVV10 can be far narrower than a hybrid functional's, and we haven't tested it against measurement.", "With spin–orbit coupling a gap in r²SCAN+rVV10 is usually too narrow, so it needn't be nearer the real one than the gap without."], "caution": "Some of these results are doubtful; see the notes after them.", "structure": {"cell": {"a": 14.997, "b": 8.287, "c": 6.002, "beta": 88.33}, "sites": [["Na", "2a", 0, 0, 0], ["Na", "4f", 0.25, 0.25, 0.5], ["Pa", "2d", 0, 0.5, 0.5], ["I", "4i", 0.1791, 0, 0.1979], ["Cl", "4i", 0.3561, 0, 0.7376], ["Cl", "8j", 0.07, 0.2806, 0.7398]], "relaxed_in": "r²SCAN+rVV10", "starting_structure": "a calculated one from the Alexandria database"}, "values": {"refractive_index_at_long_wavelengths": 1.83, "electronic_permittivity": 3.36, "refractive_index_at_589_nm": 1.97, "refractive_index_at_589_nm_by_polarisation": {"at 23° from c": 1.92, "along b": 1.97, "at 25° from a": 2.03}, "birefringence_at_long_wavelengths": 0.039, "birefringence_at_589_nm": 0.108, "abbe_number": null, "onset_of_direct_absorption_at_1_per_μm_eV": 2.2, "onset_above_band_gap_eV": 0.04, "onset_of_direct_absorption_at_10_per_μm_eV": 2.94, "direct_absorption_at_589_nm_per_μm": 0, "efficiency_of_an_ideal_solar_cell_0.5_μm_thick_by_direct_absorption_percent": 15.9}, "ground_state": {"method": "r²SCAN+rVV10", "program": "dft", "energy_above_hull_meV_per_atom": 55, "magnetic_order": "none"}, "notes_on_the_results": {"notes": ["Every transition is moved up by 1.09 eV, which makes the least direct gap 2.19 eV, as in HSE06. The band gap in HSE06 is 2.16 eV, and without phonons nothing is absorbed between the two.", "The transition across r²SCAN+rVV10's least direct gap, at Γ, is forbidden or nearly so: its Kane energy 2|p|²/m is under 0.01 eV. No transition at that point up to 3.0 eV higher has a mean Kane energy of 1 eV.", "Some polarisation reaches 1 per μm at 2.19 eV, and at 2.52 eV all of them do, a spread of 0.33 eV. The first polarisation lies along b and the last at 15° from c, 90° apart. In between, the strongest absorption falls back to 1.5 per μm, at 2.35 eV.", "Up to 9 eV, the mean ε₂, smoothed by 0.1 eV, has 6 peaks, of which the lowest in energy and the most prominent are 2.0 at 3.1 eV, 1.8 at 4.7 eV, 3.8 at 7.2 eV and 5.3 at 8.3 eV.", "The mean index rises by 0.1443 from 656 to 486 nm, for an Abbe number of 6.8, which doesn't count, since the crystal absorbs at or near those wavelengths.", "Sunlight (AM1.5G) offers 11.3 mA/cm² above the band gap of 2.16 eV, of which a film 500 nm thick on a mirror, with no reflection at its front, absorbs 9.3. With only the radiative loss of a perfect absorber with that gap, a film's efficiency would be 15.9%.", "Spin–orbit coupling, which is left out, narrows the least direct gap by 0.44 eV, and may move the onsets by as much. The absorption at 589 nm could then be much stronger. A solar cell's efficiency could be far from this one."]}, "run_times": {"this_property": ["HSE06 single point with band energies (12 atoms, 48 k-points, bands at 3 k-points): 65 s on 32 vCPUs (AMD EPYC).", "r²SCAN+rVV10 single point with independent-particle optics (12 atoms, 48 k-points, 24-point k-mesh for the optics, 136 bands, k·p interpolation between the k-points): 33 s on 4 vCPUs (AMD EPYC).", "r²SCAN+rVV10 single point with independent-particle optics (12 atoms, 48 k-points, 1 k-point for the optics, 32 empty bands): 22 s on 4 vCPUs (AMD EPYC).", "Together these used 38 vCPU-minutes."]}}